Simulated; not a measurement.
{"formula": "Ba2SeS", "space_group": "R3m", "property": "effective masses", "method": {"name": "r²SCAN+rVV10 without spin–orbit coupling or phonons, as the bare bands' conductivity masses, averaged over each edge's carriers at 300 K", "program": "The DFT code and BoltzTraP2 26.3.1", "known_error": "In our tests against HSE06 with spin–orbit coupling, r²SCAN's mean masses were 8% off for the electrons of 12 semiconductors and 13% off for the holes of nine, which were mostly too light."}, "notes": ["A carrier's mass is the harmonic mean over directions.", "The distance to the next band is the least at one k-point, among the states within 0.1 eV of the edge.", "Coordinates of k are in the reciprocal axes of the conventional cell.", "The remaining notes are on the crystal's structure and ground state.", "The gap in r²SCAN+rVV10 is typically 20 to 30% too narrow, by our tests."], "caution": "The crystal's structure or ground state is in some doubt; see the notes after the results.", "structure": {"cell": {"a": 4.488, "c": 23.534}, "sites": [["Ba", "3a", 0, 0, 0], ["Ba", "3a", 0, 0, 0.1736], ["Se", "3a", 0, 0, 0.4193], ["S", "3a", 0, 0, 0.5877]], "relaxed_in": "r²SCAN+rVV10", "starting_structure": "a calculated one from the Alexandria database"}, "values": {"electron_mass_mₑ": 0.57, "electron_masses_by_direction_mₑ": {"in the ab plane": 0.56, "along c": 0.59}, "electron_density_of_states_mass_mₑ": 1.3, "effective_density_of_conduction_states_at_300_K_per_cm3": 3.7e+19, "conduction_bottom_at": "zone-boundary point k = (0, 0.5, 1)", "distance_to_the_next_conduction_band_eV": 1.84, "hole_mass_mₑ": 0.75, "hole_masses_by_direction_mₑ": {"in the ab plane": 1.6, "along c": 0.36}, "hole_density_of_states_mass_mₑ": 0.9, "effective_density_of_valence_states_at_300_K_per_cm3": 2.2e+19, "valence_top_at": "Γ", "distance_to_the_next_valence_band_eV": 0.11}, "ground_state": {"method": "r²SCAN+rVV10", "program": "dft", "energy_above_hull_meV_per_atom": 79, "magnetic_order": "none"}, "notes_on_the_results": {"notes": ["The remaining notes are on the crystal's structure and ground state.", "Another structure of this formula, one from Alexandria in space group R-3m, lies 74 meV per atom below the crystal."]}, "run_times": {"this_property": ["r²SCAN+rVV10 single point with band energies, 4 runs (4 atoms, 64 k-points): from 8 s (bands at 67 k-points) to 31 s (bands at 256 k-points) on 4 vCPUs, summing to 64 s.", "r²SCAN+rVV10 single point with band energies, 2 runs (4 atoms, 64 k-points, bands at 320 k-points): 7 to 14 s each on 16 vCPUs.", "BoltzTraP2, band interpolation and Boltzmann transport (4 atoms, 4 bands, 556 irreducible k-points): 26 s on 4 vCPUs (AMD EPYC).", "Together these used 12 vCPU-minutes."]}}